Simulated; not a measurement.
{"formula": "Ca2ZnAl3", "space_group": "Cm", "property": "orbital make-up of the electronic states", "method": {"name": "r²SCAN, with Löwdin's projections of the states", "program": "our DFT code", "known_error": "In our tests on 61 crystals, our DFT code and VASP agreed within 0.05 eV on a centre and 1 point on a share nine times in ten, but another choice of orbitals often changes a share by 10 to 60% of itself, and typically moves a centre by 0.1 eV, or by 0.3 for an early metal's d and 0.7 for a metal's p."}, "notes": ["Our DFT code projects the states on free atoms' orbitals, made orthogonal by Löwdin's method, and our own script averages over energy, so counts and shares are approximate.", "A shell's centre is the mean energy of the middle 80% of its filled states, over all its element's atoms, and its marks are the means around their 10% and 90% points. Its count includes its share of the bonds, so a formally empty shell has one too.", "In our tests against measurement (in arXiv:1505.05245 and arXiv:2007.11150), r²SCAN put the d states of Zn and Cd 1.6 to 3.2 eV too high.", "Energies are from the Fermi level, and states are counted down to −17 eV. A shell may have gaps between its marks, so its centre is a mean and needn't be a level. Weight in a distant band can pull a mark far out, and the centre too.", "Densities of states are of both spins, and are converged to about 5%, except beside narrow peaks and in dips. Those at the Fermi level are averaged over about 0.1 eV, so beside a steep edge they take in its tail.", "The rest of the states lies in shells that aren't named, such as most elements' outer s, or in no orbital, as between the atoms. Most metals' empty p shells aren't projected on, so their neighbours' counts and shares take in part of that weight.", "The empty d shell of Ca is projected on for the shares, and not for the counts.", "The d shell of Ca is wide enough to take in part of the neighbours' states, so its weight at the Fermi level can be too high."], "values": {"filled_shells": {"Zn 3d": {"electrons_per_atom": 10.0, "centre_eV": -7.33, "lower_mark_eV": -7.5, "upper_mark_eV": -7.2}, "Al 3p": {"electrons_per_atom": 2.9, "centre_eV": -2.32, "lower_mark_eV": -5.8, "upper_mark_eV": -0.5}}, "states_at_the_fermi_level_per_eV_per_atom": 0.37, "mean_states_per_eV_per_atom_in_ranges_from_the_fermi_level": {"−1.5 to 0 eV": 0.48, "−0.3 to 0 eV": 0.42, "0 to 0.3 eV": 0.28, "0 to 1.5 eV": 0.43}, "shares_at_the_fermi_level_percent": {"Al 3p": 49, "Ca 3d": 32, "the rest": 18}, "states_at_the_fermi_level_per_eV_per_atom_of_its_element": {"Ca 3d": 0.36, "Zn 3d": 0.01, "Al 3p": 0.36}}, "structure": {"cell": {"a": 10.722, "b": 4.548, "c": 7.443, "beta": 133.29}, "sites": [["Ca", "2a", 0, 0, 0], ["Ca", "2a", 0.095, 0, 0.5967], ["Zn", "2a", 0.3821, 0, 0.5723], ["Al", "2a", 0.3857, 0, 0.2001], ["Al", "2a", 0.7037, 0, 0.01], ["Al", "2a", 0.714, 0, 0.4002]], "relaxed_in": "r²SCAN", "starting_structure": "a calculated one from the Alexandria database"}, "ground_state": {"method": "r²SCAN", "program": "our DFT code", "energy_above_hull_meV_per_atom": 13, "magnetic_order": "none"}, "notes_on_the_results": {"notes": ["Within 1.5 eV of the Fermi level the density of states, per eV and atom and averaged over about 0.1 eV, is highest (0.63) at −1.40 eV. It stays above half of that from −2.68 to +0.08 eV, which reaches beyond those 1.5 eV. Within 1.5 eV of the Fermi level it is lowest (0.23) at +0.30 eV."]}, "run_times": {"this_property": ["Our DFT code, r²SCAN single point with density of states, 2 runs (6 atoms, 9×9×9 k-mesh, 17×17×17 k-mesh for the density of states): 43 to 51 s each on 16 vCPUs (AMD EPYC).", "Of these, the runs added for the analysis of the shells (methods run: r²SCAN) used 14 vCPU-minutes.", "Of these, the runs added for the analysis of the Fermi level (methods run: r²SCAN) used 11 vCPU-minutes.", "A calculation may also rest on runs that weren't added for it."]}}